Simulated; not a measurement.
{"formula": "Mn2SiS4", "space_group": "Pnma", "property": "phonon spectrum", "method": {"name": "harmonic phonons by finite displacements in r²SCAN", "program": "The DFT code for the forces and phonopy 4.13 for the interpolation, with our own scripts for the force constants and sums", "known_error": "In our tests of r²SCAN on magnetic insulators, mostly with a U, the highest optical frequency at Γ, without any longitudinal shift, was typically 1% from the measured one and at worst 35% (17 crystals), and the entropy, which lacks the spins' part, up to 22% too low (4)."}, "notes": ["The force constants are from frozen waves at 8 distinct wavevectors, on a superlattice that is at least 11 Å across.", "The LO–TO splitting is from Born charges and ε∞ found by perturbation theory with PBEsol+U, on the crystal as relaxed in PBEsol+U, with a U of 3.9 eV on Mn, so the longitudinal modes and the highest frequency are less sure than the rest.", "The optical frequencies at Γ are without the shift of the longitudinal modes.", "The sums over the modes are given whether or not the crystal survives to each temperature, and leave out anharmonicity, thermal expansion and the spins' part.", "An instability between the calculated wavevectors could be missed, as could a weak one to a uniform strain.", "The Debye temperature is that of a Debye spectrum with the same mean frequency, and can lie far from the usual one, which rests on the sound waves.", "The dispersion's lines are in the reciprocal axes of the conventional cell, and run from Γ up to the wave that doubles the primitive cell. A point with * is interpolated, which is least sure for the lowest branches, and can make a real mode imaginary. At ζ = 0 the longitudinal modes have their shift for that direction.", "Wavevectors q are in the reciprocal axes of the conventional cell.", "The remaining notes are on the crystal's structure and ground state.", "r²SCAN can choose the wrong magnetic order, or give one to a crystal that really has none."], "caution": "The crystal's structure or ground state is in some doubt; see the notes after the results.", "values": {"has_imaginary_modes": false, "highest_frequency_cm-1": 574, "optical_frequencies_at_gamma_cm-1": [57, 67, 72, 78, 78, 80, 89, 91, 99, 102, 103, 110, 112, 116, 120, 120, 120, 124, 124, 137, 146, 147, 154, 154, 158, 166, 167, 168, 169, 172, 172, 182, 182, 184, 187, 187, 187, 191, 195, 208, 211, 213, 216, 216, 221, 227, 232, 234, 237, 239, 242, 250, 254, 255, 255, 260, 265, 270, 270, 271, 273, 307, 314, 317, 317, 393, 395, 396, 397, 483, 483, 486, 487, 497, 498, 498, 525, 535, 536, 542, 546], "highest_longitudinal_frequency_at_gamma_cm-1": 574, "frequencies_at_zone_boundary_cm-1": {"q = (1/2, 0, 0)": [38, 38, 38, 38, 68, 68, 75, 75, 85, 85, 96, 96, 100, 100, 104, 104, 118, 118, 120, 120, 125, 125, 142, 142, 155, 155, 160, 160, 163, 163, 171, 171, 176, 176, 183, 183, 187, 187, 190, 190, 197, 197, 212, 212, 214, 214, 217, 217, 232, 232, 235, 235, 242, 242, 254, 254, 255, 255, 267, 267, 271, 271, 272, 272, 310, 310, 318, 318, 394, 394, 396, 396, 484, 484, 485, 485, 497, 497, 525, 525, 536, 536, 544, 544], "q = (1/2, 0, 1/2)": [62, 62, 75, 75, 78, 78, 88, 88, 91, 91, 93, 93, 97, 97, 112, 112, 122, 122, 124, 124, 129, 129, 132, 132, 148, 148, 150, 150, 163, 163, 165, 165, 169, 169, 182, 182, 190, 190, 197, 197, 199, 199, 200, 200, 204, 204, 223, 223, 236, 236, 239, 239, 244, 244, 250, 250, 263, 263, 266, 266, 268, 268, 277, 277, 292, 292, 309, 309, 405, 405, 406, 406, 490, 490, 495, 495, 495, 495, 500, 500, 547, 547, 566, 566], "q = (0, 1/2, 0)": [62, 62, 65, 65, 75, 75, 82, 82, 87, 87, 101, 101, 107, 107, 107, 107, 110, 110, 122, 122, 126, 126, 146, 146, 156, 156, 160, 160, 166, 166, 166, 166, 170, 170, 175, 175, 192, 192, 192, 192, 201, 201, 206, 206, 212, 212, 212, 212, 236, 236, 236, 236, 249, 249, 249, 249, 252, 252, 264, 264, 268, 268, 274, 274, 314, 314, 315, 315, 394, 394, 394, 394, 484, 484, 485, 485, 512, 512, 514, 514, 537, 537, 539, 539], "q = (0, 0, 1/2)": [62, 62, 75, 75, 75, 75, 86, 86, 90, 90, 97, 97, 97, 97, 110, 110, 114, 114, 130, 130, 132, 132, 134, 134, 142, 142, 154, 154, 162, 162, 167, 167, 170, 170, 180, 180, 190, 190, 198, 198, 199, 199, 202, 202, 203, 203, 220, 220, 231, 231, 241, 241, 246, 246, 252, 252, 260, 260, 264, 264, 270, 270, 278, 278, 291, 291, 310, 310, 405, 405, 406, 406, 490, 490, 492, 492, 495, 495, 502, 502, 546, 546, 567, 567], "q = (1/2, 1/2, 0)": [64, 64, 64, 64, 73, 73, 73, 73, 100, 100, 100, 100, 105, 105, 105, 105, 118, 118, 118, 118, 133, 133, 133, 133, 157, 157, 157, 157, 165, 165, 165, 165, 175, 175, 175, 175, 195, 195, 195, 195, 204, 204, 204, 204, 210, 210, 210, 210, 234, 234, 234, 234, 250, 250, 250, 250, 260, 260, 260, 260, 270, 270, 270, 270, 315, 315, 315, 315, 394, 394, 394, 394, 484, 484, 484, 484, 513, 513, 513, 513, 538, 538, 538, 538], "q = (1/2, 1/2, 1/2)": [76, 76, 76, 76, 89, 89, 89, 89, 95, 95, 95, 95, 109, 109, 109, 109, 121, 121, 121, 121, 132, 132, 132, 132, 150, 150, 150, 150, 159, 159, 159, 159, 179, 179, 179, 179, 195, 195, 195, 195, 202, 202, 202, 202, 208, 208, 208, 208, 249, 249, 249, 249, 254, 254, 254, 254, 259, 259, 259, 259, 264, 264, 264, 264, 298, 298, 298, 298, 405, 405, 405, 405, 493, 493, 493, 493, 501, 501, 501, 501, 551, 551, 551, 551], "q = (0, 1/2, 1/2)": [76, 76, 80, 80, 87, 87, 89, 89, 96, 96, 96, 96, 106, 106, 111, 111, 112, 112, 120, 120, 131, 131, 136, 136, 150, 150, 154, 154, 156, 156, 164, 164, 178, 178, 178, 178, 196, 196, 196, 196, 198, 198, 200, 200, 210, 210, 211, 211, 247, 247, 247, 247, 252, 252, 254, 254, 257, 257, 262, 262, 265, 265, 266, 266, 296, 296, 300, 300, 404, 404, 405, 405, 488, 488, 498, 498, 501, 501, 501, 501, 548, 548, 553, 553]}, "dispersion_cm-1": {"(ζ, 0, 0)": {"ζ = 0": [0, 0, 0, 57, 67, 72, 78, 78, 80, 89, 91, 99, 102, 103, 110, 112, 116, 120, 120, 121, 124, 128, 137, 146, 147, 154, 154, 158, 166, 168, 168, 169, 171, 182, 182, 184, 187, 187, 187, 191, 195, 200, 211, 213, 215, 216, 216, 221, 227, 232, 234, 237, 239, 242, 250, 254, 255, 260, 265, 269, 270, 270, 271, 274, 307, 314, 317, 317, 393, 395, 396, 397, 483, 483, 486, 487, 497, 498, 523, 525, 535, 536, 542, 546], "ζ = 1/4*": [19, 20, 35, 51, 56, 73, 77, 81, 88, 90, 92, 93, 100, 101, 109, 109, 113, 120, 120, 121, 125, 126, 138, 145, 151, 155, 156, 160, 165, 167, 170, 171, 172, 181, 181, 182, 185, 188, 191, 192, 192, 200, 211, 214, 215, 215, 215, 220, 229, 234, 234, 236, 240, 242, 252, 254, 255, 258, 265, 269, 270, 271, 271, 273, 308, 312, 317, 318, 393, 394, 396, 397, 483, 484, 485, 486, 497, 498, 524, 525, 536, 536, 543, 545], "ζ = 1/2": [38, 38, 38, 38, 68, 68, 75, 75, 85, 85, 96, 96, 100, 100, 104, 104, 118, 118, 120, 120, 125, 125, 142, 142, 155, 155, 160, 160, 163, 163, 171, 171, 176, 176, 183, 183, 187, 187, 190, 190, 197, 197, 212, 212, 214, 214, 217, 217, 232, 232, 235, 235, 242, 242, 254, 254, 255, 255, 267, 267, 271, 271, 272, 272, 310, 310, 318, 318, 394, 394, 396, 396, 484, 484, 485, 485, 497, 497, 525, 525, 536, 536, 544, 544]}, "(0, ζ, 0)": {"ζ = 0": [0, 0, 0, 57, 67, 72, 78, 79, 80, 89, 91, 99, 102, 110, 110, 112, 116, 120, 120, 120, 124, 124, 137, 146, 147, 154, 154, 158, 166, 167, 168, 169, 172, 180, 182, 184, 187, 187, 187, 191, 195, 196, 208, 211, 213, 216, 216, 221, 227, 233, 234, 237, 242, 250, 254, 254, 255, 260, 264, 265, 270, 270, 271, 273, 307, 314, 317, 317, 393, 395, 396, 397, 483, 486, 487, 497, 498, 498, 514, 525, 535, 536, 542, 546], "ζ = 1/4*": [33, 34, 60, 69, 71, 75, 75, 80, 86, 88, 90, 97, 104, 104, 107, 114, 115, 117, 120, 124, 125, 134, 136, 141, 151, 157, 161, 163, 164, 165, 168, 168, 169, 173, 178, 181, 188, 191, 191, 195, 197, 200, 202, 203, 210, 215, 215, 224, 228, 233, 239, 239, 240, 250, 251, 252, 253, 261, 261, 268, 268, 269, 270, 276, 309, 314, 316, 317, 393, 394, 395, 396, 483, 484, 485, 490, 505, 505, 514, 521, 536, 536, 540, 543], "ζ = 1/2": [62, 62, 65, 65, 75, 75, 82, 82, 87, 87, 101, 101, 107, 107, 107, 107, 110, 110, 122, 122, 126, 126, 146, 146, 156, 156, 160, 160, 166, 166, 166, 166, 170, 170, 175, 175, 192, 192, 192, 192, 201, 201, 206, 206, 212, 212, 212, 212, 236, 236, 236, 236, 249, 249, 249, 249, 252, 252, 264, 264, 268, 268, 274, 274, 314, 314, 315, 315, 394, 394, 394, 394, 484, 484, 485, 485, 512, 512, 514, 514, 537, 537, 539, 539]}, "(0, 0, ζ)": {"ζ = 0": [0, 0, 0, 57, 67, 72, 78, 78, 80, 89, 91, 100, 102, 103, 110, 112, 116, 120, 120, 120, 124, 124, 137, 146, 147, 154, 154, 158, 166, 167, 168, 169, 171, 172, 182, 182, 184, 187, 187, 191, 195, 208, 209, 213, 216, 216, 221, 223, 227, 232, 234, 237, 239, 242, 250, 254, 255, 255, 260, 266, 270, 270, 271, 273, 314, 317, 317, 322, 393, 396, 397, 398, 483, 483, 486, 487, 497, 498, 498, 525, 535, 542, 546, 574], "ζ = 1/4*": [41, 42, 60, 74, 76, 78, 80, 82, 88, 90, 90, 97, 102, 104, 104, 110, 113, 116, 121, 126, 128, 135, 138, 142, 143, 147, 149, 155, 157, 162, 166, 169, 170, 172, 180, 182, 187, 188, 194, 199, 200, 202, 202, 204, 210, 214, 216, 223, 231, 233, 238, 243, 246, 247, 248, 249, 255, 258, 258, 263, 270, 272, 276, 276, 303, 304, 309, 319, 398, 401, 402, 404, 485, 486, 489, 491, 494, 497, 498, 515, 542, 544, 557, 572], "ζ = 1/2": [62, 62, 75, 75, 75, 75, 86, 86, 90, 90, 97, 97, 97, 97, 110, 110, 114, 114, 130, 130, 132, 132, 134, 134, 142, 142, 154, 154, 162, 162, 167, 167, 170, 170, 180, 180, 190, 190, 198, 198, 199, 199, 202, 202, 203, 203, 220, 220, 231, 231, 241, 241, 246, 246, 252, 252, 260, 260, 264, 264, 270, 270, 278, 278, 291, 291, 310, 310, 405, 405, 406, 406, 490, 490, 492, 492, 495, 495, 502, 502, 546, 546, 567, 567]}}, "density_of_states": {"bin_width_cm-1": 40, "percent_of_modes": [0, 7, 15, 12, 15, 11, 16, 5, 0, 2, 3, 0, 9, 4, 1]}, "mean_frequency_cm-1": 236, "mean_frequency_by_element_cm-1": {"Mn": 135, "Si": 385, "S": 250}, "debye_temperature_of_the_mean_frequency_K": 453, "widest_gap_cm-1": 76, "branch_groups": [{"branches": 64, "range_cm-1": [0, 278], "kinetic_energy_percent": {"S": 56, "Mn": 37}}, {"branches": 4, "range_cm-1": [291, 322], "kinetic_energy_percent": {"S": 84}}, {"branches": 4, "range_cm-1": [393, 407], "kinetic_energy_percent": {"S": 99}}, {"branches": 8, "range_cm-1": [483, 525], "kinetic_energy_percent": {"Si": 60, "S": 39}}, {"branches": 4, "range_cm-1": [535, 574], "kinetic_energy_percent": {"Si": 65, "S": 35}}], "zero_point_energy_meV_per_atom": 43.9, "vibrational_free_energy_meV_per_atom": {"50 K": 44, "100 K": 41, "200 K": 26, "298 K": 2, "600 K": -112, "1000 K": -321}, "vibrational_entropy_J_per_K_mol_atoms": {"50 K": 2.3, "100 K": 8.2, "200 K": 19.3, "298 K": 27.6, "600 K": 43.8, "1000 K": 56.3}, "isochoric_heat_capacity_J_per_K_mol_atoms": {"50 K": 5.1, "100 K": 12.4, "200 K": 19.3, "298 K": 21.9, "600 K": 24.1, "1000 K": 24.6}, "isochoric_specific_heat_at_298_K_J_per_g_K": 0.576, "mean_on_site_force_constant_N_per_m": {"Mn": 71, "Si": 294, "S": 143}, "rms_displacement_along_one_axis_at_298_K_Å": {"Mn": 0.112, "Si": 0.086, "S": 0.094}, "rms_displacement_along_one_axis_at_0_K_Å": {"Mn": 0.052, "Si": 0.048, "S": 0.052}, "rms_displacement_by_axis_at_298_K_Å": {"Mn": {"a": 0.113, "b": 0.112, "c": 0.109}, "Si": {"a": 0.089, "b": 0.09, "c": 0.077}, "S": {"a": 0.096, "b": 0.097, "c": 0.088}}}, "structure": {"cell": {"a": 12.618, "b": 7.379, "c": 5.921}, "sites": [["Mn", "4a", 0, 0, 0], ["Mn", "4c", 0.2293, 0.25, 0.4904], ["Si", "4c", 0.4102, 0.25, 0.9074], ["S", "4c", 0.0663, 0.25, 0.7373], ["S", "4c", 0.4075, 0.25, 0.2629], ["S", "8d", 0.1669, 0.5225, 0.2538]], "relaxed_in": "r²SCAN", "starting_structure": "a measured one from the Crystallography Open Database"}, "ground_state": {"method": "r²SCAN", "program": "dft", "energy_above_hull_meV_per_atom": 0, "magnetic_order": "antiferromagnetic"}, "notes_on_the_results": {"notes": ["The zone's boundary is listed only where a wave doubles the cell. The softest mode there has 45% of its kinetic energy on Mn and 45% on S, and moves the atoms mostly along b.", "The forces are those of its calculated antiferromagnetic order at 0 K.", "The remaining notes are on the crystal's structure and ground state.", "Without a U, the gap in r²SCAN of a compound with moments on an open d shell can be several times too narrow."]}, "run_times": {"this_property": ["r²SCAN single point, 115 runs (spin-polarised): from 36 s (28 atoms, 64 k-points) to 5.0 min (56 atoms, 32 k-points) on 16 vCPUs, summing to 3.6 h.", "PBEsol+U single point (28 atoms, 16 k-points, spin-polarised): 15 s on 4 vCPUs (Intel Xeon 6975P-C).", "PBEsol+U single point (28 atoms, 105 k-points, spin-polarised): 20 s on 16 vCPUs (AMD EPYC).", "PBEsol+U relaxation (28 atoms, 16 k-points, spin-polarised, 5 steps): 51 s on 4 vCPUs (Intel Xeon).", "PBEsol+U single point with band energies (28 atoms, 105 k-points, bands at 80 k-points, spin-polarised): 43 s on 16 vCPUs (AMD EPYC).", "PBEsol+U single point with band energies (28 atoms, 105 k-points, bands at 13 k-points, spin-polarised): 94 s on 4 vCPUs (AMD EPYC 9R45).", "PBEsol+U DFPT permittivity and Born charges with their ground state (28 atoms, 36 k-points, 192-point k-mesh for the field's response in a reduced basis, spin-polarised): 4.2 min on 32 vCPUs (AMD EPYC).", "phonopy, phonon spectrum and thermal properties from given force constants (28 atoms): 4 s on 4 vCPUs (AMD EPYC).", "phonopy, phonon density of states from given force constants (28 atoms): 2 s on 4 vCPUs (AMD EPYC).", "phonopy, phonon dispersion from given force constants (28 atoms): 2 s on 4 vCPUs (AMD EPYC).", "Together these used 60 vCPU-hours."]}}